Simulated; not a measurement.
{"formula": "C10H16O4S2", "space_group": "P-1", "property": "lattice thermal conductivity", "of": {"temperature_K": 300}, "method": {"name": "the phonons' Boltzmann equation with three-phonon, four-phonon and isotope scattering, and wave-like tunnelling between branches, on forces from r²SCAN+rVV10", "program": "The DFT code, phono3py 4.13 and FourPhonon 1.3, with our own scripts for the force constants", "known_error": "In our tests near 300 K, some in PBEsol, crystals that were too anharmonic for this method or had imaginary modes came out at 0.3 to 4 times the measured value."}, "notes": ["An element's sites are numbered in the order in which the structure lists them.", "Wavevectors q are in the reciprocal axes of the conventional cell.", "The remaining notes are on the crystal's structure and ground state.", "In a crystal of molecules, the gap in r²SCAN+rVV10 was typically 35 to 45% narrower than by G₀W₀ in our tests."], "caution": "Some of these results are doubtful; see the notes after them.", "values": {"conductivity_W_per_m_K": null}, "structure": {"cell": {"a": 5.231, "b": 6.671, "c": 8.869, "alpha": 72.28, "beta": 74.31, "gamma": 84.94}, "sites": [["C", "2i", 0.1317, 0.4504, 0.2368], ["C", "2i", 0.168, 0.5482, 0.6954], ["C", "2i", 0.1623, 0.8939, 0.1501], ["C", "2i", 0.2687, 0.7517, 0.5666], ["C", "2i", 0.2992, 0.8829, 0.2807], ["H", "2i", 0.0529, 0.1008, 0.8047], ["H", "2i", 0.1942, 0.3186, 0.1858], ["H", "2i", 0.2324, 0.4332, 0.3331], ["H", "2i", 0.2098, 0.8885, 0.6116], ["H", "2i", 0.2284, 0.4173, 0.6431], ["H", "2i", 0.2308, 0.0333, 0.0472], ["H", "2i", 0.2646, 0.525, 0.7946], ["H", "2i", 0.4844, 0.7529, 0.5221], ["O", "2i", 0.1545, 0.7769, 0.4293], ["O", "2i", 0.4844, 0.043, 0.7439], ["S", "2i", 0.2636, 0.6752, 0.0643]], "relaxed_in": "r²SCAN+rVV10", "starting_structure": "a measured one from the Crystallography Open Database"}, "ground_state": {"method": "r²SCAN+rVV10", "program": "dft", "energy_above_hull_meV_per_atom": 146, "magnetic_order": "none"}, "notes_on_the_results": {"notes": ["The conductivity isn't settled, since the calculation gives its phonons a mean width of 34.0% of their frequencies, counting none as over 100%, which is too wide for the method, whose limit is 8%. That width may be the method's error, since the crystal has stiff bonds, with phonons up to 3130 cm⁻¹, and where such bonds swing, as in a molecular ion, this method can overstate four-phonon scattering. Without four-phonon scattering, whose calculated rates are unsure once they are so high, the mean width would be 3.4%. The fitted force constants give no imaginary phonon.", "The mesh of phonons is too coarse for it. Much of the heat would pass by tunnelling between modes, which this method overestimates in a crystal of weakly bound layers, chains or molecules. The solution itself came to 2.00 W/(m K), as a mean over directions. That and the figures below may be far off, and count as no values. In our tests, crystals that were too anharmonic mostly came out at 0.4 to 0.9 times their measured conductivities, but CuI at 4 times. The force constants were fitted to the forces in 142 randomly displaced supercells, with Born charges found by perturbation theory with r²SCAN.", "By direction, the solution came to 1.93 W/(m K) along a, 2.12 along b and 2.16 along c, and its principal values are 1.60, 1.94 and 2.45. The lowest lies 35° from the normal to a and c. The lowest isn't settled, since much of it is tunnelling between modes, which this method overestimates across weakly bound layers or chains. The middle principal value, 1.94, may be too high, since 93% of it is tunnelling between modes, which this method overestimates across weakly bound chains or molecules.", "The heat capacity is 1.67 MJ/(m³ K). In displacements as large as classical thermal motion's, the cubic forces are 13% of the harmonic ones. The strongest bonds set that figure, which says little of a loosely held atom. Over all the modes, most of which carry little heat, the phonons' widths are on average 34.0% of their frequencies, and would be 3.4% without four-phonon scattering. Four-phonon collisions make 51% of the scattering of those that carry the heat.", "Half of the heat is carried by phonons below 38 cm⁻¹, and nine tenths below 74, in a spectrum that reaches 3130 and whose widest gap runs from 1750 to 3025. Half is carried by free paths of over 3.3 nm, in modes that hold 0.67% of the heat capacity. Half is carried by phonons that are faster than 2.1 km/s, and half by those that live longer than 1.5 ps. These medians follow whichever modes still carry the heat, so more scattering can raise them.", "By frequency, in steps of 20 cm⁻¹ from zero, the shares of the heat are 9, 48, 29, 6, 3 and 1%, with 4% above 120. By branch, counted from the lowest at each wavevector, the first 6 carry 37, 30, 20, 3, 1 and 2%, and the other 90 together 7%.", "These are the 8 modes with the largest shares of the heat on this mesh of 175 wavevectors, each with its number of equivalent wavevectors, its frequency, speed and lifetime, and their joint share: branch 1 at q = (0, 1/5, 1/5), ×2, 20 cm⁻¹, 2.1 km/s, 6.6 ps, 6.0%; branch 3 at q = (0, 0, 1/5), ×2, 40 cm⁻¹, 4.4 km/s, 1.5 ps, 4.8%; branch 3 at q = (0, 1/5, 0), ×2, 37 cm⁻¹, 3.6 km/s, 1.7 ps, 4.6%; branch 2 at q = (1/7, 1/5, 0), ×2, 36 cm⁻¹, 2.9 km/s, 3.1 ps, 4.4%; branch 1 at q = (0, 1/5, 0), ×2, 22 cm⁻¹, 2.2 km/s, 4.0 ps, 4.1%; branch 3 at q = (1/7, 1/5, 1/5), ×2, 50 cm⁻¹, 3.2 km/s, 1.5 ps, 2.9%; branch 2 at q = (1/7, 1/5, 1/5), ×2, 31 cm⁻¹, 3.5 km/s, 1.2 ps, 2.8%; branch 2 at q = (0, 1/5, 0), ×2, 29 cm⁻¹, 2.7 km/s, 1.7 ps, 2.6%. The modes nearest Γ also stand for the longer waves that the mesh misses, so their shares, and those of the lowest frequencies, depend on the mesh. The four-phonon rates are sampled at random, so the lifetime and share of a mode that is scattered mostly that way can be far off.", "It would be 20% higher without four-phonon scattering, the same with one isotope of each element, and the same by relaxation times. Tunnelling between modes gives 92% of it, or 1.8 W/(m K), which is left out of the shares of the heat above. In grains of 100 nm, whose walls scatter every phonon, it is 1.99 W/(m K), or 100% as much. That includes 1.8 W/(m K) of tunnelling, which was calculated again with the walls' scattering added to the modes' widths. Of the heat in those grains, tunnelling aside, half is carried below 38 cm⁻¹ and nine tenths below 75, and the lowest three branches carry 86%. Tunnelling isn't calculated again for the mean values without four-phonon scattering and with one isotope of each element, but is held at 1.8 W/(m K).", "By the fitted force constants, the lowest optical mode at Γ is 68 cm⁻¹, with 42% of its kinetic energy on C (16% on C1 and 11% on C4), 29% on S and 20% on O (12% on O1); and the lowest mode of the waves that double the cell, at q = (0, 1/2, 1/2), is 33 cm⁻¹, with 47% of its kinetic energy on C (11% on C3), 24% on O (13% on O1 and 11% on O2) and 22% on S. Under 40 cm⁻¹ the fit can be off by tens of cm⁻¹, and can hide a weak instability. A mode can be low because its atoms are heavy, so these shares needn't show which atom is held most loosely.", "At 300 K its phonons are strongly damped. Heat then also shifts their frequencies, which is left out, and can change the value by a third or more. The widths and the four-phonon share may be too high, and the conductivity too low, since the crystal has stiff bonds, with phonons up to 3130 cm⁻¹, and where such bonds swing, as in a molecular ion, this method can overstate four-phonon scattering. Hydrogen's zero-point motion is large, and its effect on the force constants is left out. In our test, r²SCAN gave LiH 1.5 times its measured conductivity, and NaH 3 times a pressed pellet's.", "In its harmonic spectrum, by frozen waves, a mode at Γ or on the zone's boundary is too soft, beside the calculation's noise, to be sure of its frequency or that it's real.", "The remaining notes are on the crystal's structure and ground state.", "Its volume ends 6% smaller than in the measured structure from which it began. The calculation leaves out thermal and zero-point expansion."]}, "run_times": {"this_property": ["Drawing of randomly displaced supercells: 8 s on 4 vCPUs (AMD EPYC).", "r²SCAN+rVV10 single point, 146 runs: from 4 s to 24 s (both of those: 160 atoms, 2 k-points) on 16 vCPUs, summing to 19 min.", "r²SCAN DFPT permittivity and Born charges with their ground state (32 atoms, 36 k-points, further k-points of its own for the field's response): 12 s on 16 vCPUs (AMD EPYC).", "phono3py and FourPhonon, phonon Boltzmann transport with three-phonon scattering and randomly sampled four-phonon processes, after a fit of force constants to given forces (32 atoms, 175 three-phonon q-points): 40 min on 32 vCPUs (AMD EPYC).", "Together these used 27 vCPU-hours."]}}